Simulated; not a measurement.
{"formula": "NiPd5Cu2", "space_group": "Pbam", "property": "magnetic ground state among collinear orders", "method": {"name": "r²SCAN", "program": "dft", "known_error": "On metals of V to Ni other than oxides and halides in our tests, it told rightly whether a magnet has a net moment or is an antiferromagnet in 82 of 96, made strong magnets' net moments 14% too large on average, and gave moments to 13 of 22 that have no magnetic order. Its competing phases and elements may have used any of our builds. Put on one zero, their energies agreed within 0.13 meV per atom in nine of ten, but about one magnetic run in fifty ended in another state."}, "notes": ["The moments are spins alone, and a site's is that within a sphere whose radius is about 0.4 of its atom's shortest bond.", "A label such as Pd1 counts that element's sites, in the structure's order.", "Moments that are too large can reverse the polarisation's sign, as they do in iron.", "In our tests r²SCAN made most magnetic metals' net moments too large, a few by over half. A weak moment can be several times too large, and even a large one may not be real."], "caution": "Some of these results are doubtful; see the notes after them.", "values": {"magnetic_order": "ferromagnetic", "kind_of_order_is_decided_in_this_method": true, "net_moment_μB_per_formula_unit": 2.0, "magnetisation_T": 0.21, "site_moments_μB": {"Ni": 1.17, "Pd1": 0.18, "Pd2": 0.16, "Pd3": 0.2}, "spin_polarisation_at_fermi_level_percent": -23, "list_of_orders": [{"order": "parallel spins", "energy_meV_per_magnetic_atom": 0}, {"order": "spins opposed in none of the Ni–Ni pairs at 3.87 Å, none at 5.34 Å and half at 5.93 Å", "energy_meV_per_magnetic_atom": 9.6}, {"order": "spins opposed in none of the Ni–Ni pairs at 3.87 Å, none at 5.34 Å and all at 5.93 Å", "energy_meV_per_magnetic_atom": 10.0}, {"order": "spins opposed in none of the Ni–Ni pairs at 3.87 Å, half at 5.34 Å and 1/4 at 5.93 Å", "energy_meV_per_magnetic_atom": 14.3}, {"order": "spins opposed in all of the Ni–Ni pairs at 3.87 Å, none at 5.34 Å and all at 5.93 Å", "energy_meV_per_magnetic_atom": 35}]}, "structure": {"cell": {"a": 5.333, "b": 10.58, "c": 3.883}, "sites": [["Ni", "2a", 0, 0, 0], ["Pd", "2c", 0, 0.5, 0], ["Pd", "4g", 0.0404, 0.2427, 0], ["Pd", "4h", 0.216, 0.8842, 0.5], ["Cu", "4h", 0.2188, 0.6292, 0.5]], "relaxed_in": "r²SCAN", "starting_structure": "a calculated one from the Alexandria database"}, "ground_state": {"method": "r²SCAN", "program": "dft", "energy_above_hull_meV_per_atom": 18}, "notes_on_the_results": {"notes": ["By their coarse meshes of k-points, the list's energies can be several meV off.", "The polarisation is averaged over about 0.1 eV, and is negative since it favours the minority spin.", "This is the lowest state found from ten collinear starts. The list's distances and energies, per Ni, are from rougher runs with fewer k-points, on the structure relaxed from parallel spins. With the two compared states relaxed and with the full k-points, the best other state (spins opposed in none of the pairs at 3.87 Å, none at 5.34 Å and all at 5.93 Å) lies 7.9 meV per Ni higher. The list leaves out further states, from +21 up."]}}